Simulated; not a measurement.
{"defect": "a vacancy of O", "passivant": "H", "place": "3.1 Å into the amorphous HfO₂ from interface 1, monolayer MoS₂ under amorphous HfO₂", "stack": "amorphous HfO₂ on monolayer MoS₂", "series": ["the passivants of one O vacancy (at O166, a vacancy of O) in a stack of amorphous HfO₂ on monolayer MoS₂, by the passivant", "H at the O vacancy of amorphous HfO₂ in a stack of amorphous HfO₂ on monolayer MoS₂, by its depth at interface 1, monolayer MoS₂ under amorphous HfO₂"], "model": "The clean cell has 198 atoms and is 12.7 × 11.0 Å in the plane. It repeats 6 Å of monolayer MoS₂ and 13 Å of amorphous HfO₂, with no vacuum. The periodic stack alternates unstrained monolayer MoS₂ with amorphous HfO₂, whose outermost O atoms are 11 Å apart, across van der Waals gaps. One S atom has a weak bond of 2.9 Å to an exposed Hf. The oxide's faces have 2.9 hydroxyl groups per nm². The oxide was melted and quenched alone, between flat walls, on the learned potential NEP89, and then annealed on the learned potential PET-MAD, while a restraint kept the film from polarising along the normal. This one was chosen from 8 that r²SCAN+rVV10 relaxed, by their energies, gaps, built-in fields and odd coordinations. r²SCAN+rVV10 aged it by keeping whichever of 252 local disturbances lowered it without ordering the glass further, and relaxed its atoms and its period. It is one model of many possible local structures.", "method": "Plane-wave PAW DFT in our DFT code, with waves that fade out about a cutoff of 510 eV and end at 561, the one k-point (¼, ¼, ¼) and 0.01 eV of Gaussian smearing. The meta-GGA r²SCAN and the screened hybrid HSE06 each relaxed all the atoms, at a fixed lattice. In this stack r²SCAN has rVV10 and HSE06 has D3(BJ), and the others have no dispersion. In the model that corrects for periodic images, the sheet has its bulk crystal's permittivities over one layer's spacing, and a further 0.6 Å of vacuum, with smoothed edges, parts it from the insulator on each side. That width was fitted to the far atoms' potentials in 58 charged states of such stacks with glasses, and in five with h-BN. The learned potential PET-MAD, which knows no charge, relaxed 34 starts of the bare defect and 44 with the passivant, and proposed their forms. Rough neutral single points, and then the relaxed states' orbitals, suggested which charges could be stable with the Fermi level between about -0.8 and 3.7 eV on HSE06's scale below. No charge past ±4 was tried, nor past ±2 in a cell that differs from the clean one only by an O atom or an added H. r²SCAN relaxed the likeliest forms, and any that were built by rule, with the charge +2, +1 or 0 when bare and +3, +2, +1 or 0 with the passivant. In each charge that the bare defect or the passivated one held, it also relaxed any new form among the lowest two that another learned potential found from those forms and 32 or more distortions. For the bare and the passivated defect that search had two rounds, whose starts and forms are counted together, repeats included. The second had more and other distortions, and handed up to twice as many forms to r²SCAN. HSE06 relaxed the lowest of them, and further starts. Each charge's lowest state was then solved again with a free spin and a search for lower electronic states. A charge counts only if it stays at the defect, and its periodic images are removed by this study's own solution of Komsa and Pasquarello's model for layered dielectrics. The single points are only of the charges that HSE06 holds. So small a cell can't show a shallow level. A layer's band edges are calculated apart, in the same functional on a k-mesh, and lined up by the potential at its inner atoms. They are the bulk material's, and lack a thin layer's confinement, though a monolayer's are those of the lone sheet. A crystal's have r²SCAN's shift from spin–orbit coupling, which nothing else has, and a glass's lie in the tails of its bands. No energy has vibrations or temperature.", "known_errors": "Against 10 measured activation energies of H₂'s reaction with dangling bonds and of the H's loss, with zero-point terms, HSE06 was 0.35 eV off on average (16% of their size). That missed our marks, but beat predicting no change between like cases. The others' mean misses were: HISS 0.36 eV (17%), r²SCAN 0.39 eV (18%). At the Si and Ge of a channel, its barriers counted from H₂ in the gas were on average 0.33 eV too low (21%), and its energies to free an H atom 0.48 eV too high (18%). Some of the measured barriers count from H₂ dissolved in the oxide, which could move that first error by 0.1 eV (6%) either way. Those are all in Si, SiGe, SiC or SiO₂, and no other material's, passivant's or step's energy was checked. r²SCAN's anharmonic X–H stretches were on average 2.6% from 12 measured ones, some of them on free surfaces. That failed our check, as it did no better between like cases than predicting no change. Against 10 measured levels of dangling bonds at Si and SiC under SiO₂, HSE06 was 0.58 eV off on average (28% of the gap). That failed our check, as it did no better between like cases than predicting no change. On Si its +1/0 levels were on average 0.31 eV too low (28%), and its 0/−1 levels 0.13 eV too high (12%). On SiC those of a C adatom over a second-layer C, which may not be the measured centre, were 2.01 eV too high (62%). Against 46 measured levels of main-group defects in bulk crystals, placed in the middle of such stacks' channels, HSE06 gave a value for 43, and was 0.13 eV off on average (7% of the gap). That missed our marks, but beat predicting no change between like cases. Against 24 measured levels of transition metals placed likewise, HSE06 was 0.18 eV off on average (13% of the gap). That passed our check. Against 9 measured levels in insulators, which are less surely assigned, HSE06 gave a value for 7, and was 0.54 eV off on average (8% of the insulator's calculated gap), mostly too low. That missed our marks, but beat predicting no change between like cases. Against 36 measured valence offsets at insulators, HSE06 was 0.73 eV off on average (36% of their size), mostly too low. That missed our marks, but beat predicting no change between like cases. HSE06's isotropic hyperfine couplings were a median of 22% from 9 measured ones. That missed our marks, but beat predicting no change between like cases. A 4×4 k-mesh moved r²SCAN's formation energies of seven defects by up to 0.03 eV (about 1%) in a stack on Si that is 12 Å wide, and a Si vacancy's by 0.18 eV (about 5%) in one of 11 Å. The search for forms had one round unless the method says two, and it can miss a lower one, above all in a glass. After one round, a harder search put some charge over 0.1 eV lower in r²SCAN in 18 of 70 random defects, by 0.55 eV on average (19% of those formation energies) and up to 1.3. After two, a third round did so in 8 of 50 others, by 0.47 eV on average (23% of those formation energies) and up to 1.0. A state with fewer than two unpaired electrons had our DFT code's light search for lower electronic states, and its standard one lowered none of 180 such states. In 139 defects, VASP's r²SCAN levels on the same structures differed by 0.02 eV on average (0.8% of the first layer's HSE06 gap). In 73 cases drawn at random, a wider search from another seed found a passivated form over 0.1 eV lower in r²SCAN for 21, by up to 3.44 eV (74% of its binding energy). In 69 cases, VASP's r²SCAN binding energy on the same structures differed by 0.03 eV on average (0.5%).", "notes": ["In HSE06's charge +3 the passivant has left the vacancy's neighbours, and bonds only to O95. The vacancy has itself moved or spread, so that charge's energies and levels include a rearrangement, which the bare defect's may lack. ", "In HSE06's charge +2 the passivant has left the vacancy's neighbours, and bonds only to O99. That charge's energies and levels are those of the open vacancy with the passivant beside it.", "The lone interstitial: In HSE06's charge +1 it brings the new bond O119–H199.", "At a level outside the gap of monolayer MoS₂, one of the two charges would in time give its carrier to those bands. It stays at the defect here, since this thin cell's gap is wider or its own atoms hold it.", "Bare: No vacancy was annealed. An ionic glass can close up around an ionised one, so charge +2 may reach lower forms, which would raise its levels. In two bulk cells of amorphous IGZO, anneals gained 0.5 to 0.9 eV, though much of that may have been the glass's own ageing.", "Bare: The defect may have further levels in its own layer's wider gap, since a charge whose orbital lies in the bands of monolayer MoS₂ can't be kept on it here.", "With the passivant: In r²SCAN charge +3 lies 0.69 eV lower, by its relaxation alone, once the defect has moved to a site nearby, which isn't counted here.", "With the passivant: In HSE06 these atoms have left their sites in the clean stack, by up to 1.8 Å: in charge +3, O129. The energies and levels of such a charge include that rearrangement.", "With the passivant: The defect may have further levels in its own layer's wider gap, since a charge whose orbital lies in the bands of monolayer MoS₂ can't be kept on it here.", "With the passivant: In charge +2 it lies 1.7 Å into the amorphous HfO₂ from interface 1, monolayer MoS₂ under amorphous HfO₂."], "conventions": "Edges, levels and orbitals count from each functional's own valence edge of monolayer MoS₂, where that layer comes nearest to the bare defect, though a lone interstitial inside that layer counts from the edge at its own place. A built-in field makes that edge vary with depth, which moves any energy that changes the charge. A binding energy is what it takes to remove the passivant, and a reaction energy is negative where passivation gives energy off. An energy at an edge or at mid-gap has the Fermi level there in monolayer MoS₂, and each defect in its lowest held charge. Atoms keep their numbers in the clean stack, added ones follow those, and z runs across the layers. Each near atom is at its periodic image nearest the defect, so a bond may cross the cell's edge. An IAO charge is an atom's charge in our DFT code's intrinsic atomic orbitals.", "band_edges_eV": {"HSE06": {"monolayer MoS₂": {"valence": 0.0, "conduction": 2.12}, "amorphous HfO₂": {"valence": -0.84, "conduction": 4.71}}, "HISS": {"monolayer MoS₂": {"valence": 0.0, "conduction": 2.14}, "amorphous HfO₂": {"valence": -1.27, "conduction": 5.08}}, "TASK": {"monolayer MoS₂": {"valence": 0.0, "conduction": 1.76}, "amorphous HfO₂": {"valence": -0.37, "conduction": 4.94}}, "r²SCAN": {"monolayer MoS₂": {"valence": 0.0, "conduction": 1.73}, "amorphous HfO₂": {"valence": -0.44, "conduction": 3.98}}}, "binding_energy_eV": {"against a free H atom": {"with both in charge +2": {"HSE06": 2.9, "HISS": 2.91, "r²SCAN": 2.85}, "with both in charge +1": {"HSE06": 3.75, "HISS": 3.72, "r²SCAN": 3.76}, "at the valence edge": {"HSE06": 5.05, "HISS": 5.14, "r²SCAN": 4.66}, "at mid-gap": {"HSE06": 3.99, "HISS": 4.07, "r²SCAN": 3.79}, "at the conduction edge": {"HSE06": 3.74, "HISS": 3.65, "r²SCAN": 3.75}}, "against interstitial H, as found at one place 5.4 Å into the amorphous HfO₂": {"at the conduction edge, where HSE06 gives that the charge +1": {"HSE06": 0.91, "r²SCAN": 0.97}}}, "reaction_energy_at_mid-gap_eV": {"exchanging atoms with H₂ molecules": {"HSE06": -1.72, "HISS": -1.81}}, "effect on the gap of monolayer MoS₂": {"bare, it has the charge +2 across the gap, as a fixed charge or an ionised donor; with the passivant, it has a deep level in the gap, but in charge +3 the passivant has left the vacancy": ["HSE06", "HISS", "TASK", "r²SCAN"]}, "lowest_held_charges_as_the_Fermi_level_rises_through_that_gap": {"bare": {"HSE06": ["+2"], "HISS": ["+2"], "TASK": ["+2"], "r²SCAN": ["+2"]}, "passivated": {"HSE06": ["+3", "+1"], "HISS": ["+3", "+1"], "TASK": ["+3", "+1"], "r²SCAN": ["+3", "+1"]}}, "charge_transition_levels_eV": {"bare": {"+2/+1": {"HSE06": 2.13, "HISS": 2.22, "TASK": 2.04, "r²SCAN": 1.74}}, "passivated": {"+3/+2, which are never the lowest together in HSE06": {"HSE06": 2.15, "HISS": 2.23, "TASK": 2.09, "r²SCAN": 1.8}, "+3/+1": {"HSE06": 1.71, "HISS": 1.82, "TASK": 1.45, "r²SCAN": 1.32}, "+2/+1, which are never the lowest together in HSE06": {"HSE06": 1.28, "HISS": 1.41, "TASK": 0.8, "r²SCAN": 0.83}}}, "agreement_of_the_functionals": {"spread_of_the_binding_energy_at_mid-gap": "0.28 eV, or 7% of HSE06's binding energy", "all_give_the_reaction_with_the_elements_one_sign": true}, "bare_at_mid-gap_in_HSE06": [{"charge": "+2", "net_spin_moment_mu_B": 0, "atoms": [{"atom": "Hf75", "bonds_angstrom": {"O128": 1.942, "O139": 1.953, "O160": 1.973, "O143": 2.065, "O95": 2.169}}, {"atom": "Hf83", "bonds_angstrom": {"O145": 1.895, "O153": 2.02, "O108": 2.047, "O148": 2.058, "O129": 2.123}, "iao_charge": 1.53, "iao_charge_in_the_clean_stack": 1.56}, {"atom": "Hf69", "bonds_angstrom": {"O160": 1.908, "O129": 2.018, "O124": 2.071, "O178": 2.094, "O190": 2.123}, "iao_charge": 1.54, "iao_charge_in_the_clean_stack": 1.56}], "distances_across_the_defect_angstrom": {"Hf75–Hf69": 3.4, "Hf83–Hf69": 3.8, "Hf75–Hf83": 3.95}, "largest_move_of_a_host_atom_angstrom": {"within 5 Å": 0.42, "beyond": 0.22}, "included_correction_for_periodic_images_eV": 0.23}], "passivated_in_HSE06": [{"charge": "+3", "net_spin_moment_mu_B": 0, "atoms": [{"atom": "H199", "bonds_angstrom": {"O95": 0.97}, "iao_charge": 0.39}, {"atom": "Hf86", "bonds_angstrom": {"O130": 1.945, "O145": 2.033, "O118": 2.042, "O105": 2.069, "O106": 2.261, "O116": 2.356}, "iao_charge": 1.55, "iao_charge_in_the_clean_stack": 1.51}, {"atom": "O129", "bonds_angstrom": {"Hf83": 2.041, "Hf69": 2.104, "Hf75": 2.112}, "bond_angles_degrees": [94.1, 119.8, 146.1], "iao_charge": -0.77, "iao_charge_in_the_clean_stack": -0.77}], "new_bonds_angstrom": {"Hf52–O143": 2.49, "Hf75–O129": 2.11, "Hf86–O106": 2.26, "Hf93–O130": 2.56, "O95–H199": 0.97}, "broken_bonds_angstrom": {"Hf86–O129": 4.15}, "largest_move_of_a_host_atom_angstrom": {"within 5 Å": 1.79, "beyond": 0.5}, "included_correction_for_periodic_images_eV": 0.38, "near_atoms_angstrom": {"O129": [1.13, -0.43, -0.09], "Hf75": [0.55, 1.35, -1.08], "Hf83": [0.34, -0.88, 1.73], "O128": [-1.18, 1.03, -1.84], "O143": [0.1, 2.71, 0.52], "O148": [-0.22, -2.68, 0.8], "O108": [1.09, 0.93, 2.54], "O126": [-2.97, -0.72, -0.06], "O153": [-1.42, -0.63, 2.64], "O160": [1.78, 0.57, -2.45], "O132": [-2.29, 1.75, 1.1], "Hf69": [2.4, -1.06, -1.65], "O95": [2.57, 1.77, 0.08], "O127": [-1.42, -1.75, -2.16], "Hf70": [-2.64, -0.24, -1.95], "O190": [1.21, -2.77, -1.6], "H199": [3.27, 1.11, 0.09], "O145": [1.47, -1.97, 2.84], "O116": [2.48, -3.98, 1.26], "Hf86": [3.45, -2.41, 2.72], "O105": [4.78, -1.86, 1.24], "O130": [4.05, -0.67, 3.37], "O106": [3.03, -3.1, 4.83], "O118": [4.78, -3.94, 2.93]}}, {"charge": "+2", "net_spin_moment_mu_B": 1, "atoms": [{"atom": "H199", "bonds_angstrom": {"O99": 1.002}, "iao_charge": 0.36}, {"atom": "Hf83", "bonds_angstrom": {"O145": 1.985, "O153": 2.028, "O108": 2.052, "O148": 2.098, "O129": 2.183, "Hf75": 3.546}, "iao_charge": 1.39, "iao_charge_in_the_clean_stack": 1.56}, {"atom": "Hf75", "bonds_angstrom": {"O160": 1.961, "O128": 1.999, "O139": 2.074, "O143": 2.098, "O95": 2.169, "Hf83": 3.546}, "iao_charge": 1.33}], "new_bonds_angstrom": {"O99–H199": 1.0}, "largest_move_of_a_host_atom_angstrom": {"within 5 Å": 0.37, "beyond": 0.26}, "hirshfeld_spins": {"Hf83": 0.35, "Hf75": 0.34}, "hyperfine_couplings_MHz": [{"atom": "Hf75", "isotope": "Hf-177", "isotropic": 280.0, "principal_values": [260.6, 260.8, 318.5]}, {"atom": "Hf83", "isotope": "Hf-177", "isotropic": 258.5, "principal_values": [237.2, 238.8, 299.6]}, {"atom": "O145", "isotope": "O-17", "isotropic": -20.5, "principal_values": [-28.3, -16.6, -16.6]}, {"atom": "O139", "isotope": "O-17", "isotropic": -19.7, "principal_values": [-27.9, -15.7, -15.6]}], "localised_orbitals": [{"eV": 1.18, "spin": "up", "filling": 1.0, "share_on_the_near_atoms": 0.39, "largest_shares": {"Hf75": 0.3, "Hf83": 0.3, "O129": 0.05}}], "included_correction_for_periodic_images_eV": 0.22}, {"charge": "+1", "net_spin_moment_mu_B": 0, "atoms": [{"atom": "H199", "bonds_angstrom": {"Hf83": 1.947, "Hf75": 1.968}, "bond_angles_degrees": [141.6], "iao_charge": -0.35}], "new_bonds_angstrom": {"Hf75–H199": 1.97, "Hf83–H199": 1.95}, "largest_move_of_a_host_atom_angstrom": {"within 5 Å": 0.3}, "included_correction_for_periodic_images_eV": 0.05}], "hydrogen's_vibrations_in_r²SCAN": {"charge": "+3", "stretches_with_only_that_bond's_atoms_moving_per_cm": [{"bond": "O95–H199", "length_angstrom": 0.975, "with_H": {"harmonic": 3561, "anharmonic_fundamental": 3344}, "with_D": {"harmonic": 2592, "anharmonic_fundamental": 2477}}], "harmonic_modes_of_its_H_with_all_other_atoms_held_per_cm": [689, 853, 3459], "their_zero_point_energy_eV": {"H": 0.31, "D": 0.219}}, "higher_forms_with_the_passivant": {"charge +3": {"r²SCAN": [{"eV_higher": 0.25, "net_spin_moment_mu_B": 0, "new_bonds_angstrom": {"O99–H199": 1.01}}, {"eV_higher": 0.56, "net_spin_moment_mu_B": 0, "new_bonds_angstrom": {"O127–H199": 0.99}}]}, "charge +2": {"r²SCAN": [{"eV_higher": 0.44, "net_spin_moment_mu_B": 1, "new_bonds_angstrom": {"O127–H199": 0.97}}, {"eV_higher": 0.48, "net_spin_moment_mu_B": 1, "new_bonds_angstrom": {"O160–H199": 0.98}, "broken_bonds_angstrom": {"Hf92–O174": 2.99}}, {"eV_higher": 0.98, "net_spin_moment_mu_B": 1, "new_bonds_angstrom": {"O129–H199": 1.0}}]}}, "charges_tried_and_not_held_with_the_passivant": {"r²SCAN": {"0": "an electron lay in the stack's own empty states, wholly or in part"}}, "run_times": ["r²SCAN relaxation in our DFT code, 39 runs (197 to 199 atoms): 98 to 1,050 s each on 16 vCPUs (AMD EPYC, Intel Xeon).", "search of the defect's forms with the learned potential PET-MAD, 6 runs (197 to 199 atoms): 171 to 496 s each on 16 vCPUs (AMD EPYC).", "r²SCAN single point with a search for lower states in our DFT code, 5 runs (197 to 199 atoms): 279 to 940 s each on 16 vCPUs (AMD EPYC, Intel Xeon).", "r²SCAN rough single points on the proposed forms in our DFT code, 11 runs (197 to 199 atoms): 105 to 205 s each on 16 vCPUs (AMD EPYC, Intel Xeon, Intel Xeon 6975P-C, Intel Xeon Platinum 8259CL).", "relaxations with a learned potential, and not DFT, 14 runs (197 to 199 atoms): 7 to 17 s each on one shared H100.", "HSE06 relaxation in our DFT code, 12 runs (197 to 199 atoms): 401 to 5,177 s each on 16 vCPUs (AMD EPYC, AMD EPYC 9755, Intel Xeon).", "HSE06 single point with a search for lower states in our DFT code, 5 runs (197 to 199 atoms): 49 to 158 s each on one H200.", "HSE06 relaxation in our DFT code (197 atoms): 44 s on one H200.", "HISS single point with a search for lower states in our DFT code, 2 runs (197 atoms): 68 to 80 s each on one H200.", "HISS single point with a search for lower states in our DFT code, 4 runs (198 atoms): 72 to 92 s each on one H100.", "TASK single point with a search for lower states in our DFT code, 3 runs (197 to 198 atoms): 311 to 507 s each on 16 vCPUs (AMD EPYC).", "r²SCAN relaxation in our DFT code, 16 runs (198 atoms): 15 to 33 s each on one H100.", "r²SCAN single point with a search for lower states in our DFT code, 4 runs (198 to 199 atoms): 23 to 27 s each on one H100.", "HSE06 relaxation in our DFT code, 3 runs (198 atoms): 20 to 46 s each on one H100.", "HSE06 single point with a search for lower states in our DFT code, 3 runs (198 atoms): 53 to 57 s each on one H100.", "TASK single point with a search for lower states in our DFT code, 3 runs (198 atoms): 19 to 28 s each on one H100.", "r²SCAN displacements of hydrogen in our DFT code (198 atoms): 650 s on 16 vCPUs (Intel Xeon 6975P-C).", "HSE06 single point with a search for lower states in our DFT code (199 atoms): 1,641 s on 32 vCPUs (AMD EPYC)."]}